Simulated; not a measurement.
{"formula": "CoPd4Pt3", "space_group": "C2/m", "property": "orbital make-up of the electronic states", "method": {"name": "r²SCAN, with Löwdin's projections of the states", "program": "our DFT code", "known_error": "In our tests on 61 crystals, our DFT code and VASP agreed within 0.05 eV on a centre and 1 point on a share nine times in ten, but another choice of orbitals often changes a share by 10 to 60% of itself, and typically moves a centre by 0.1 eV, or by 0.3 for an early metal's d and 0.7 for a metal's p."}, "notes": ["Our DFT code projects the states on free atoms' orbitals, made orthogonal by Löwdin's method, and our own script averages over energy, so counts and shares are approximate.", "A shell's centre is the mean energy of the middle 80% of its filled states, over all its element's atoms, and its marks are the means around their 10% and 90% points. Its count includes its share of the bonds, so a formally empty shell has one too.", "Energies are from the Fermi level, and states are counted down to −12 eV. A shell may have gaps between its marks, so its centre is a mean and needn't be a level. Weight in a distant band can pull a mark far out, and the centre too.", "Densities of states are of both spins, and are converged to about 5%, except beside narrow peaks and in dips. Those at the Fermi level are averaged over about 0.1 eV, so beside a steep edge they take in its tail.", "The rest of the states lies in shells that aren't named, such as most elements' outer s, or in no orbital, as between the atoms. Most metals' empty p shells aren't projected on, so their neighbours' counts and shares take in part of that weight.", "These states are calculated without spin–orbit coupling, which would split Pt 5d.", "The remaining notes are on the crystal's structure and ground state.", "r²SCAN puts the magnetic metals Cr, Fe and Co too low in energy beside many of their compounds, so one that has been made can seem unstable, most of all where that element is among its competing phases.", "r²SCAN can give a metal moments that are too large, or that the real one lacks, and can choose the wrong order."], "values": {"filled_shells": {"Co 3d": {"electrons_per_atom": 7.5, "centre_eV": -2.67, "lower_mark_eV": -4.8, "upper_mark_eV": -0.6}, "Pd 4d": {"electrons_per_atom": 9.3, "centre_eV": -2.82, "lower_mark_eV": -5.1, "upper_mark_eV": -0.7}, "Pt 5d": {"electrons_per_atom": 9.0, "centre_eV": -3.2, "lower_mark_eV": -5.6, "upper_mark_eV": -0.6}}, "states_at_the_fermi_level_per_eV_per_atom": 1.0, "mean_states_per_eV_per_atom_in_ranges_from_the_fermi_level": {"−1.5 to 0 eV": 1.51, "−0.3 to 0 eV": 1.36, "0 to 0.3 eV": 0.81, "0 to 1.5 eV": 0.6}, "shares_at_the_fermi_level_percent": {"Pd 4d": 48, "Pt 5d": 35, "Co 3d": 8, "the rest": 8}, "states_at_the_fermi_level_per_eV_per_atom_of_its_element": {"Co 3d": 0.67, "Pd 4d": 0.96, "Pt 5d": 0.94}}, "structure": {"cell": {"a": 18.803, "b": 2.745, "c": 4.727, "beta": 104.71}, "sites": [["Co", "2a", 0, 0, 0], ["Pd", "4i", 0.1215, 0, 0.7861], ["Pd", "4i", 0.3804, 0, 0.7192], ["Pt", "2d", 0, 0.5, 0.5], ["Pt", "4i", 0.2493, 0, 0.2497]], "relaxed_in": "r²SCAN", "starting_structure": "a calculated one from the Alexandria database"}, "ground_state": {"method": "r²SCAN", "program": "our DFT code", "energy_above_hull_meV_per_atom": 48, "magnetic_order": "ferromagnetic"}, "notes_on_the_results": {"notes": ["Within 1.5 eV of the Fermi level the density of states, per eV and atom and averaged over about 0.1 eV, is highest (1.65) at −0.35 eV. Within 1.5 eV of the Fermi level it is lowest (0.37) at the upper end of that range."]}, "run_times": {"this_property": ["Our DFT code, r²SCAN single point with density of states (8 atoms, 784 k-points, 44×44×44 k-mesh for the density of states, spin-polarised): 40 min on 16 vCPUs (Intel Xeon)."]}}